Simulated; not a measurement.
{"series": "BCl* → B* + Cl*, on the clean faces of conductors", "what_changes": "the face", "about": "These values are gathered from the members' own records, and the series may have further members that aren't given here. A pair of members is compared in the methods that have both. The methods disagree on it if two put it in opposite orders, each by more than any stated margin, and it's otherwise too close to tell if one is within that margin. Signs are counted likewise. A percentage is null where the mean size is within the margin. Agreement between methods doesn't show that they're right.", "quantities": [{"quantity": "the reaction's energy, in eV", "methods_and_checks": ["Plane-wave PAW DFT. rev-vdW-DF2 made the structures and vibrations, from starts that learned potentials proposed, and r²SCAN+rVV10, optB88-vdW and RPBE are single points on those structures. optB88-vdW is close kin to rev-vdW-DF2, so their agreement shows little, and RPBE has no dispersion, so it binds large fragments too weakly. A star marks what is adsorbed. Each fragment is alone in its cell on a clean face, where a film that grows is crowded and rough. Energies are electronic, with no zero-point energy unless they say so. Against 9 binding energies of H, O and small molecules on Ru, Rh and Ir, derived from measurements, the mean absolute error was 0.33 eV (29% of the mean size) in rev-vdW-DF2, 0.49 (43%) in r²SCAN+rVV10, 0.33 (29%) in optB88-vdW and 0.29 (25%) in RPBE. In rev-vdW-DF2, all of them were too strong. RPBE's error is mostly that of NH₃ and two alkanes, which it binds too weakly or not at all. In rev-vdW-DF2, 7 differences between them of over 0.2 eV (0.61 on average) were 25% off, and 100% had the right sign. So rev-vdW-DF2 missed our pass mark (0.2 eV and 25%, with differences under 50% off and 85% right in sign). Trends between faces are barely tested. No measured case had a halogen, a precursor or a large ligand, or was on Mo or a compound."], "members": [{"member": "Co(0001)", "rev-vdW-DF2": 0.21, "r²SCAN+rVV10": 0.17, "optB88-vdW": 0.25, "RPBE": 0.59}, {"member": "Cu(111)", "rev-vdW-DF2": 1.05, "r²SCAN+rVV10": 0.77, "optB88-vdW": 1.08, "RPBE": 1.37}, {"member": "Ir(111)", "rev-vdW-DF2": 0.63, "r²SCAN+rVV10": 0.45, "optB88-vdW": 0.71, "RPBE": 0.99}, {"member": "Mo(110)", "rev-vdW-DF2": -0.71, "r²SCAN+rVV10": -0.87, "optB88-vdW": -0.68, "RPBE": -0.43}, {"member": "Mo(111)", "rev-vdW-DF2": -0.76, "r²SCAN+rVV10": -0.93, "optB88-vdW": -0.79, "RPBE": -0.75}, {"member": "Mo(321)", "rev-vdW-DF2": -0.77, "r²SCAN+rVV10": -0.88, "optB88-vdW": -0.8, "RPBE": -0.81}, {"member": "Ni(111)", "rev-vdW-DF2": 0.47, "r²SCAN+rVV10": 0.2, "optB88-vdW": 0.51, "RPBE": 0.83}, {"member": "Rh(100)", "rev-vdW-DF2": -0.71, "r²SCAN+rVV10": -0.98, "optB88-vdW": -0.63, "RPBE": -0.37}, {"member": "Rh(111)", "rev-vdW-DF2": 0.24, "r²SCAN+rVV10": 0.03, "optB88-vdW": 0.31, "RPBE": 0.61}, {"member": "Rh(211)", "rev-vdW-DF2": -0.57, "r²SCAN+rVV10": -0.72, "optB88-vdW": -0.54, "RPBE": -0.6}, {"member": "Ru(0001)", "rev-vdW-DF2": -0.36, "r²SCAN+rVV10": -0.54, "optB88-vdW": -0.28, "RPBE": -0.01}, {"member": "W(110)", "rev-vdW-DF2": -0.56, "r²SCAN+rVV10": -0.76, "optB88-vdW": -0.51, "RPBE": -0.29}], "agreement": {"margin": 0.05, "all methods but RPBE": {"on_each_member's_sign": {"agree": 11, "disagree": 0, "too_close_to_tell": 1}, "on_each_pair's_order": {"agree": 57, "disagree": 2, "too_close_to_tell": 7}}, "all methods": {"on_each_member's_sign": {"agree": 10, "disagree": 0, "too_close_to_tell": 2}, "on_each_pair's_order": {"agree": 55, "disagree": 5, "too_close_to_tell": 6}}, "r²SCAN+rVV10 against rev-vdW-DF2": {"on_each_member's_sign": {"agree": 11, "disagree": 0, "too_close_to_tell": 1}, "on_each_pair's_order": {"agree": 57, "disagree": 1, "too_close_to_tell": 8}, "mean_difference": -0.185, "mean_absolute_difference_as_percent_of_the_mean_size": 31.5, "mean_absolute_difference_in_changes_between_members_as_percent_of_their_mean_size": 10.9}, "optB88-vdW against rev-vdW-DF2": {"on_each_member's_sign": {"agree": 12, "disagree": 0}, "on_each_pair's_order": {"agree": 60, "disagree": 0, "too_close_to_tell": 6}, "mean_difference": 0.0392, "mean_absolute_difference_as_percent_of_the_mean_size": 8.4, "mean_absolute_difference_in_changes_between_members_as_percent_of_their_mean_size": 5.8}, "RPBE against rev-vdW-DF2": {"on_each_member's_sign": {"agree": 11, "disagree": 0, "too_close_to_tell": 1}, "on_each_pair's_order": {"agree": 58, "disagree": 2, "too_close_to_tell": 6}, "mean_difference": 0.247, "mean_absolute_difference_as_percent_of_the_mean_size": 44.2, "mean_absolute_difference_in_changes_between_members_as_percent_of_their_mean_size": 23.6}}}, {"quantity": "the barrier, as the rise from the reactants to the highest of them, the top and the products, in eV", "methods_and_checks": ["Plane-wave PAW DFT. rev-vdW-DF2 made the structures and vibrations, from starts that learned potentials proposed, and r²SCAN+rVV10, optB88-vdW and RPBE are single points on those structures. optB88-vdW is close kin to rev-vdW-DF2, so their agreement shows little, and RPBE has no dispersion, so it binds large fragments too weakly. A star marks what is adsorbed. Each fragment is alone in its cell on a clean face, where a film that grows is crowded and rough. Energies are electronic, with no zero-point energy unless they say so. Against 15 barriers of small molecules on Ru, Rh, Ir and NiAl, derived from measurements (three are those of functionals that match molecular beams, one of them RPBE), the mean absolute error was 0.41 eV (46% of the mean size) in rev-vdW-DF2, 0.50 (55%) in r²SCAN+rVV10, 0.35 (39%) in optB88-vdW and 0.16 (18%) in RPBE. On average rev-vdW-DF2 put the 7 from the gas 0.56 eV (77%) too low, the 5 splittings on the surface 0.29 eV (31%) too low and the 3 recombinations 0.28 eV (22%) too high. In rev-vdW-DF2, 29 differences between them of over 0.2 eV (0.87 on average) were 58% off, and 86% had the right sign. So rev-vdW-DF2 missed our pass mark (0.2 eV and 25%, with differences under 50% off and 85% right in sign). RPBE met it. Trends between faces are barely tested. No measured case had a halogen, a precursor or a large ligand, or was on Mo or a silicide."], "members": [{"member": "Co(0001)", "rev-vdW-DF2": 0.96, "r²SCAN+rVV10": 0.94, "optB88-vdW": 1.01, "RPBE": 1.29}, {"member": "Cu(111)", "rev-vdW-DF2": 1.59, "r²SCAN+rVV10": 1.46, "optB88-vdW": 1.62, "RPBE": 1.87}, {"member": "Ir(111)", "rev-vdW-DF2": 1.27, "r²SCAN+rVV10": 1.2, "optB88-vdW": 1.3, "RPBE": 1.51}, {"member": "Mo(110)", "rev-vdW-DF2": 0.37, "r²SCAN+rVV10": 0.32, "optB88-vdW": 0.42, "RPBE": 0.63}, {"member": "Mo(111)", "note": "The saddle's mode hardly changes the reacting B–Cl distance, so it's mainly another motion, such as a turn, a slide or an approach to the slab. On a rigid slab the saddle has no imaginary mode, so its lowest one is left out of the rates.", "rev-vdW-DF2": 0.02, "r²SCAN+rVV10": 0.0, "optB88-vdW": 0.02, "RPBE": 0.05}, {"member": "Mo(321)", "rev-vdW-DF2": 0.02, "r²SCAN+rVV10": 0.0, "optB88-vdW": 0.02, "RPBE": 0.03}, {"member": "Ni(111)", "rev-vdW-DF2": 1.22, "r²SCAN+rVV10": 1.08, "optB88-vdW": 1.27, "RPBE": 1.53}, {"member": "Rh(100)", "note": "On a rigid slab the saddle has no imaginary mode, so its lowest one is left out of the rates.", "rev-vdW-DF2": 0.25, "r²SCAN+rVV10": 0.16, "optB88-vdW": 0.31, "RPBE": 0.43}, {"member": "Rh(111)", "rev-vdW-DF2": 1.04, "r²SCAN+rVV10": 0.96, "optB88-vdW": 1.1, "RPBE": 1.33}, {"member": "Rh(211)", "rev-vdW-DF2": 0.26, "r²SCAN+rVV10": 0.22, "optB88-vdW": 0.31, "RPBE": 0.24}, {"member": "Ru(0001)", "rev-vdW-DF2": 0.61, "r²SCAN+rVV10": 0.53, "optB88-vdW": 0.67, "RPBE": 0.89}, {"member": "W(110)", "rev-vdW-DF2": 0.54, "r²SCAN+rVV10": 0.54, "optB88-vdW": 0.54, "RPBE": 0.7}], "agreement": {"margin": 0.05, "all methods but RPBE": {"on_each_member's_sign": {"agree": 10, "disagree": 0, "too_close_to_tell": 2}, "on_each_pair's_order": {"agree": 61, "disagree": 0, "too_close_to_tell": 5}}, "all methods": {"on_each_member's_sign": {"agree": 10, "disagree": 0, "too_close_to_tell": 2}, "on_each_pair's_order": {"agree": 61, "disagree": 1, "too_close_to_tell": 4}}, "r²SCAN+rVV10 against rev-vdW-DF2": {"on_each_member's_sign": {"agree": 10, "disagree": 0, "too_close_to_tell": 2}, "on_each_pair's_order": {"agree": 61, "disagree": 0, "too_close_to_tell": 5}, "mean_difference": -0.0617, "mean_absolute_difference_as_percent_of_the_mean_size": 9.1, "mean_absolute_difference_in_changes_between_members_as_percent_of_their_mean_size": 8.4}, "optB88-vdW against rev-vdW-DF2": {"on_each_member's_sign": {"agree": 10, "disagree": 0, "too_close_to_tell": 2}, "on_each_pair's_order": {"agree": 63, "disagree": 0, "too_close_to_tell": 3}, "mean_difference": 0.0367, "mean_absolute_difference_as_percent_of_the_mean_size": 5.4, "mean_absolute_difference_in_changes_between_members_as_percent_of_their_mean_size": 4.3}, "RPBE against rev-vdW-DF2": {"on_each_member's_sign": {"agree": 10, "disagree": 0, "too_close_to_tell": 2}, "on_each_pair's_order": {"agree": 62, "disagree": 0, "too_close_to_tell": 4}, "mean_difference": 0.196, "mean_absolute_difference_as_percent_of_the_mean_size": 29.3, "mean_absolute_difference_in_changes_between_members_as_percent_of_their_mean_size": 22.6}}}]}